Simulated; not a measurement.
{"material": "amorphous SiO₂/largely crystalline HfO₂ with an oxide layer of 50% P and 50% Zr", "family": "dipole layers between amorphous silica and largely crystalline hafnia", "design": {"dopant": "Zr", "codopant": "P", "share": 50}, "added_cations_1e14_per_cm2": {"P": 3.63, "Zr": 3.63}, "method": "Learned potentials made this structure. NEP89 quenched the two films, and PET-MAD relaxed them, and then, with every mass set to 25 u, melted the middle of the stack at 5000 K, held it at 3200 K for 4.5 ps, cooled it to 1400 K in 9 ps and then to 100 K, and relaxed it. r²SCAN at 500 eV (PAW, Γ point, dipole correction) then relaxed it for up to 12 steps, towards 0.12 eV/Å. Atoms tagged 0 stayed where the potentials put them, and those tagged 2 moved as one body. The undoped stacks' and crystalline oxides' values were calculated beforehand in the DFT code, with the same PAW files. A threshold shift is the vacuum step of a blank, which is the same stack with a layer of HfO₂, less this stack's. In trials with P alone, no chain of bonds joined the silica to the hafnia in 3 of 16 cells. The shift of such a cell is that of two separate faces with the oxide between them, and not of a bonded gate stack.", "check_against_measurements": "This method missed its check: for six elements, differences between mean shifts were 0.32 V off, where 0.25 was allowed and predicting no change gives 0.44. That supports a large change's direction, and not its size. The other quantities are unchecked. No measured shift was compared for P. No measured shift was compared for Zr.", "limits": "There is no silicon channel, gate metal or fixed charge, and the layer was put at the interface by hand. The potentials have no explicit long-range electrostatics. PET-MAD's energies favour large dipoles more than r²SCAN's do, so it probably exaggerates differences between layers. The slab's free faces can set its gap. The melt's height is fixed by an assumed volume for each oxide, which the added thickness mostly repeats.", "note": "This is one small glass. Its step scatters from glass to glass by 0.6 to 1.2 V, depending on the layer, so only the mean of many is a prediction. A state's shares are as the DFT code divides it among the atoms, and another division would give other shares.", "zero_of_the_shifts": "The blank only adds HfO₂ to HfO₂, which should shift nothing, yet its vacuum step lies 0.26 ± 0.05 V from that of the stack with no layer, for an unknown cause. So the zero of these shifts is unsure by about that much, and those from the blank were mostly more negative than the measured ones.", "threshold_shift_of_all_cells_V": {"mean": -0.347, "standard_error": 0.082, "cells": 127, "mean_from_the_stack_with_no_layer": -0.082}, "r2SCAN": {"vacuum_step_hafnia_less_silica_eV": -1.479, "slab_gap_eV": 3.669, "highest_filled_state_shares": {"O": 0.93, "Si": 0.07, "Hf": 0.0, "Zr": 0.0, "P": 0.0}, "lowest_empty_state_shares": {"O": 0.39, "Si": 0.0, "Hf": 0.6, "Zr": 0.0, "P": 0.0}, "threshold_shift_V": 0.109, "largest_force_left_eV_per_angstrom": 0.081, "dopants": {"P": {"effective_coordination_number": 3.9, "oxygen_bond_angstrom": 1.538, "share_of_its_oxygens_on_Si": 0.12, "share_of_its_oxygens_on_Hf": 0.62}, "Zr": {"effective_coordination_number": 5.42, "oxygen_bond_angstrom": 2.095, "share_of_its_oxygens_on_Si": 0.16, "share_of_its_oxygens_on_Hf": 0.58}}, "Si_O_Si_bridges": 44, "oxygens_on_one_Si": 7, "O_O_bonds": 0}, "structure_from_the_learned_potentials": {"cell_angstrom": [10.5, 10.5, 30.0], "elements": "O O Si O O O O Si Si O O Si O O O Si O O Si Si Si O O Si O O O Si O O Si Si O O O O O Si Si O O O Si Si O O Si O O Si O O O O O O O O O Si O Si Si O O O O Si Si O O Si Hf O O O Hf Hf O O O Hf O Hf O Hf Hf O O Hf Hf O O O O Hf O O O O Hf Hf O Hf Hf O O O O O O O O O Hf Hf Hf Hf O O O O O Hf O O Hf O O O O Hf O O O Hf Hf O O O Hf O O O Zr O O O Zr P P O O O O O P O O Zr O O O O O O P O O Zr", "tags": "10001011101011000110110111110011001110110101000100010101111001010000100011221212111121222222212221121212211211221112122212211111111212221122122111111111111111111111111111", "positions_angstrom": [[10.094, 3.131, 10.0], [0.514, 7.755, 8.203], [7.578, 5.099, 6.242], [5.448, 2.96, 7.596], [9.081, 1.025, 11.367], [6.96, 9.418, 6.025], [7.722, 6.573, 12.271], [9.157, 4.4, 10.387], [2.62, 0.525, 9.695], [1.35, 4.02, 5.657], [1.96, 0.306, 13.45], [0.034, 3.964, 6.642], [1.173, 1.161, 10.091], [3.73, 8.929, 13.035], [3.249, 5.728, 5.888], [6.077, 6.374, 8.496], [7.47, 6.648, 5.668], [9.646, 5.806, 9.717], [10.079, 1.52, 10.166], [3.808, 7.034, 6.652], [6.225, 3.497, 10.574], [7.658, 3.932, 9.941], [5.039, 7.69, 5.823], [8.726, 1.006, 13.011], [1.464, 8.74, 11.701], [7.66, 2.08, 13.588], [6.291, 1.864, 10.606], [6.289, 6.059, 11.699], [6.71, 7.757, 7.929], [0.316, 5.029, 7.833], [6.526, 0.396, 9.985], [2.562, 9.783, 12.346], [4.504, 6.445, 8.026], [2.979, 3.756, 7.729], [7.989, 5.629, 16.932], [3.244, 0.102, 11.116], [9.235, 4.504, 12.014], [4.164, 3.02, 8.553], [9.096, 5.901, 12.831], [10.165, 1.528, 13.547], [4.05, 3.232, 5.405], [1.525, 6.455, 10.185], [5.555, 2.891, 5.99], [0.898, 1.03, 14.423], [9.461, 0.794, 8.836], [3.743, 1.508, 8.961], [9.966, 0.881, 7.306], [6.515, 9.647, 10.843], [0.534, 10.145, 6.994], [2.902, 4.169, 6.138], [2.411, 9.718, 8.733], [6.164, 6.331, 10.097], [6.595, 4.036, 5.478], [6.112, 4.428, 11.901], [0.008, 2.388, 7.03], [8.301, 10.053, 13.646], [5.156, 6.809, 12.52], [10.42, 6.754, 12.45], [2.553, 6.583, 12.672], [0.559, 6.25, 8.844], [9.084, 4.483, 6.076], [3.859, 7.334, 13.306], [1.488, 8.949, 7.647], [4.79, 3.806, 9.823], [8.576, 0.774, 6.496], [6.12, 1.372, 5.814], [6.996, 5.216, 7.777], [7.029, 0.372, 6.751], [1.333, 7.101, 11.724], [2.605, 8.134, 6.762], [6.599, 0.377, 8.375], [6.583, 7.89, 6.304], [1.814, 1.731, 19.366], [5.959, 0.351, 18.802], [6.655, 5.474, 24.587], [1.736, 0.226, 22.781], [4.518, 3.818, 20.543], [2.847, 8.973, 23.063], [7.754, 1.802, 16.929], [9.513, 3.725, 22.582], [8.461, 0.234, 18.912], [1.81, 5.438, 18.663], [0.323, 5.737, 20.075], [9.901, 3.788, 20.472], [4.213, 1.976, 24.551], [1.987, 8.965, 19.227], [0.261, 0.223, 24.168], [4.266, 0.227, 22.587], [9.462, 1.976, 24.542], [2.85, 1.976, 23.072], [8.097, 5.474, 23.059], [9.46, 5.479, 24.538], [6.657, 8.969, 24.588], [3.156, 2.076, 20.888], [1.404, 1.974, 24.595], [5.512, 0.22, 24.172], [4.264, 3.723, 22.588], [0.442, 8.875, 20.552], [3.166, 8.859, 20.935], [6.982, 3.722, 22.78], [4.578, 7.148, 20.435], [5.51, 7.221, 24.165], [0.343, 0.136, 15.639], [5.511, 3.722, 24.173], [8.099, 1.973, 23.065], [3.143, 5.394, 20.854], [1.153, 3.645, 19.371], [1.733, 3.724, 22.782], [2.255, 6.433, 16.708], [8.262, 7.412, 18.973], [9.511, 7.223, 22.576], [6.983, 0.222, 22.778], [2.398, 8.802, 17.068], [4.746, 5.3, 16.796], [6.674, 2.276, 15.322], [0.258, 3.724, 24.171], [7.344, 5.572, 18.971], [2.847, 5.476, 23.065], [1.403, 5.476, 24.589], [9.515, 0.228, 22.58], [5.595, 8.849, 16.801], [4.261, 7.221, 22.581], [6.656, 1.97, 24.591], [4.682, 0.216, 20.428], [8.307, 1.881, 20.894], [0.297, 1.836, 20.724], [9.683, 0.117, 20.512], [8.486, 3.746, 19.074], [4.873, 2.807, 16.465], [5.772, 7.024, 18.561], [3.16, 0.136, 19.141], [0.258, 7.223, 24.163], [8.416, 9.027, 21.019], [1.73, 7.224, 22.771], [4.213, 8.972, 24.538], [8.097, 8.973, 23.057], [7.242, 1.969, 19.111], [5.658, 8.895, 20.32], [6.981, 7.223, 22.77], [1.405, 8.971, 24.588], [9.574, 7.334, 20.485], [9.462, 8.974, 24.533], [4.212, 5.476, 24.543], [5.67, 2.128, 20.486], [9.524, 0.482, 17.069], [3.2, 7.16, 18.942], [5.775, 5.407, 20.497], [4.086, 7.228, 14.889], [4.27, 7.323, 16.838], [1.313, 7.68, 16.744], [7.645, 5.691, 15.429], [0.527, 0.124, 18.722], [3.656, 3.962, 18.554], [8.423, 5.54, 20.882], [6.053, 3.811, 18.4], [10.267, 2.403, 16.973], [4.801, 3.946, 17.444], [8.93, 5.669, 14.465], [0.34, 7.878, 15.68], [7.027, 9.256, 15.012], [0.694, 7.454, 18.223], [2.19, 2.004, 17.401], [6.967, 7.042, 15.13], [1.481, 2.457, 15.095], [1.333, 4.308, 16.89], [8.133, 9.469, 16.661], [1.196, 2.835, 16.589], [6.039, 0.429, 15.04], [6.862, 4.416, 15.092], [6.801, 8.974, 18.414]]}, "structure_after_r2SCAN": {"cell_angstrom": [10.5, 10.5, 30.0], "elements": "O O Si O O O O Si Si O O Si O O O Si O O Si Si Si O O Si O O O Si O O Si Si O O O O O Si Si O O O Si Si O O Si O O Si O O O O O O O O O Si O Si Si O O O O Si Si O O Si Hf O O O Hf Hf O O O Hf O Hf O Hf Hf O O Hf Hf O O O O Hf O O O O Hf Hf O Hf Hf O O O O O O O O O Hf Hf Hf Hf O O O O O Hf O O Hf O O O O Hf O O O Hf Hf O O O Hf O O O Zr O O O Zr P P O O O O O P O O Zr O O O O O O P O O Zr", "tags": "10001011101011000110110111110011001110110101000100010101111001010000100011221212111121222222212221121212211211221112122212211111111212221122122111111111111111111111111111", "positions_angstrom": [[10.204, 3.094, 9.921], [0.514, 7.755, 8.203], [7.578, 5.099, 6.242], [5.448, 2.96, 7.596], [9.21, 0.935, 11.293], [6.96, 9.418, 6.025], [7.923, 6.509, 12.171], [9.24, 4.331, 10.324], [2.682, 0.5, 9.672], [1.35, 4.02, 5.657], [2.338, 0.306, 13.277], [0.034, 3.964, 6.642], [1.254, 1.111, 10.132], [3.996, 8.849, 12.884], [3.249, 5.728, 5.888], [6.077, 6.374, 8.496], [7.47, 6.648, 5.668], [9.681, 5.787, 9.725], [10.174, 1.489, 10.123], [3.808, 7.034, 6.652], [6.312, 3.431, 10.527], [7.748, 3.851, 9.868], [5.039, 7.69, 5.823], [9.001, 0.84, 12.916], [1.675, 8.692, 11.638], [7.95, 1.926, 13.468], [6.358, 1.807, 10.61], [6.479, 5.978, 11.646], [6.71, 7.757, 7.929], [0.316, 5.029, 7.833], [6.588, 0.342, 9.985], [2.831, 9.705, 12.217], [4.504, 6.445, 8.026], [2.979, 3.756, 7.729], [8.402, 5.421, 16.758], [3.466, 0.02, 10.98], [9.384, 4.415, 11.946], [4.164, 3.02, 8.553], [9.304, 5.838, 12.708], [10.456, 1.363, 13.397], [4.05, 3.232, 5.405], [1.62, 6.415, 10.104], [5.555, 2.891, 5.99], [1.241, 0.949, 14.237], [9.461, 0.794, 8.836], [3.743, 1.508, 8.961], [9.966, 0.881, 7.306], [6.65, 9.587, 10.831], [0.534, 10.145, 6.994], [2.902, 4.169, 6.138], [2.411, 9.718, 8.733], [6.244, 6.28, 10.075], [6.595, 4.036, 5.478], [6.286, 4.359, 11.86], [0.008, 2.388, 7.03], [8.631, 9.877, 13.536], [5.386, 6.728, 12.491], [10.618, 6.698, 12.356], [2.766, 6.521, 12.547], [0.559, 6.25, 8.844], [9.084, 4.483, 6.076], [4.069, 7.267, 13.19], [1.488, 8.949, 7.647], [4.852, 3.765, 9.827], [8.576, 0.774, 6.496], [6.12, 1.372, 5.814], [6.996, 5.216, 7.777], [7.029, 0.372, 6.751], [1.524, 7.057, 11.642], [2.605, 8.134, 6.762], [6.599, 0.377, 8.375], [6.583, 7.89, 6.304], [2.378, 1.546, 19.093], [6.5, 0.178, 18.578], [7.292, 5.28, 24.33], [2.373, 0.032, 22.524], [5.107, 3.62, 20.291], [3.484, 8.779, 22.806], [8.211, 1.575, 16.714], [10.15, 3.531, 22.325], [8.992, 0.032, 18.703], [2.332, 5.249, 18.458], [0.905, 5.538, 19.882], [10.443, 3.56, 20.224], [4.85, 1.782, 24.294], [2.553, 8.786, 18.98], [0.898, 0.029, 23.911], [4.903, 0.033, 22.33], [10.099, 1.782, 24.285], [3.487, 1.782, 22.815], [8.734, 5.28, 22.802], [10.097, 5.285, 24.281], [7.294, 8.775, 24.33], [3.758, 1.875, 20.617], [2.041, 1.78, 24.338], [6.149, 0.027, 23.915], [4.901, 3.529, 22.331], [1.037, 8.684, 20.323], [3.767, 8.694, 20.677], [7.62, 3.528, 22.523], [5.154, 6.958, 20.196], [6.147, 7.027, 23.908], [0.803, -0.026, 15.432], [6.148, 3.528, 23.916], [8.736, 1.779, 22.808], [3.745, 5.209, 20.618], [1.685, 3.447, 19.151], [2.37, 3.53, 22.525], [2.759, 6.222, 16.542], [8.812, 7.208, 18.75], [10.148, 7.029, 22.319], [7.62, 0.029, 22.521], [2.905, 8.602, 16.852], [5.201, 5.109, 16.592], [7.029, 2.06, 15.198], [0.895, 3.53, 23.914], [7.881, 5.382, 18.78], [3.484, 5.282, 22.808], [2.04, 5.283, 24.332], [10.152, 0.034, 22.323], [6.047, 8.713, 16.687], [4.898, 7.028, 22.324], [7.293, 1.776, 24.334], [5.232, 0.042, 20.173], [8.942, 1.723, 20.638], [0.915, 1.616, 20.49], [10.284, -0.082, 20.256], [8.999, 3.558, 18.834], [5.266, 2.61, 16.284], [6.32, 6.824, 18.36], [3.72, -0.042, 18.866], [0.895, 7.03, 23.906], [9.015, 8.834, 20.76], [2.367, 7.03, 22.514], [4.85, 8.778, 24.28], [8.734, 8.779, 22.8], [7.796, 1.779, 18.891], [6.234, 8.717, 20.099], [7.618, 7.029, 22.513], [2.042, 8.777, 24.33], [10.171, 7.141, 20.222], [10.099, 8.781, 24.276], [4.849, 5.283, 24.286], [6.278, 1.943, 20.288], [9.984, 0.26, 16.85], [3.753, 6.981, 18.719], [6.356, 5.212, 20.296], [4.331, 7.181, 14.758], [4.789, 7.136, 16.646], [1.827, 7.474, 16.534], [7.934, 5.504, 15.304], [1.081, -0.071, 18.476], [4.126, 3.769, 18.349], [9.02, 5.342, 20.643], [6.514, 3.615, 18.193], [10.69, 2.199, 16.84], [5.26, 3.764, 17.243], [9.186, 5.63, 14.337], [0.88, 7.668, 15.45], [7.352, 9.068, 14.874], [1.199, 7.286, 18.017], [2.648, 1.893, 17.116], [7.126, 6.808, 15.098], [1.772, 2.398, 14.878], [1.669, 4.18, 16.718], [8.583, 9.264, 16.446], [1.573, 2.71, 16.398], [6.368, 0.223, 14.912], [7.214, 4.205, 14.958], [7.344, 8.778, 18.241]]}, "run_times": ["melt and quench of 2 cells with the learned potential PET-MAD, 64 runs (170 atoms): 2,089 to 5,265 s each on 4 vCPUs (AMD EPYC, Intel Xeon).", "r²SCAN relaxation, 128 runs (170 atoms): 126 to 1,198 s each on 16 vCPUs (AMD EPYC, Intel Xeon).", "HSE06 single point, 4 runs (170 atoms): 763 to 935 s each on 16 vCPUs (Intel Xeon)."]}